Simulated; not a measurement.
{"formula": "Ba3BiO", "space_group": "Pm-3m", "property": "Raman spectrum", "method": {"name": "harmonic modes at Γ, from force constants by displacements in r²SCAN+rVV10", "program": "The DFT code, with our own scripts for the modes and their symmetries", "known_error": "In our tests on 8 metals, half of 23 measured Raman lines were met within 2.1%, but three were 13 to 15% off."}, "notes": ["The k-points can move a metal's low modes far: in our tests a denser mesh raised one by half in one metal, and made a large imaginary one real in another.", "The vibrations are calculated without spin–orbit coupling, which can shift them with such heavy atoms."], "values": {"lines_allowed_by_symmetry": 0, "strongest_line_cm-1": null, "strongest_line_percent_of_area": null, "strongest_line_efficiency_1e-9_per_cm_per_sr": 0, "total_efficiency_1e-9_per_cm_per_sr": 0, "lines": [], "optical_modes_by_where_symmetry_allows_them": {"infrared": "3T1u", "neither Raman nor infrared": "T2u"}}, "structure": {"cell": {"a": 5.412}, "sites": [["Ba", "3c", 0, 0.5, 0.5], ["Bi", "1a", 0, 0, 0], ["O", "1b", 0.5, 0.5, 0.5]], "relaxed_in": "r²SCAN+rVV10", "starting_structure": "a calculated one from the Alexandria database"}, "ground_state": {"method": "r²SCAN+rVV10", "program": "dft", "energy_above_hull_meV_per_atom": 25, "magnetic_order": "none"}, "notes_on_the_results": {"notes": ["There is no first-order Raman line. Weaker scattering by pairs of phonons isn't calculated.", "A separate calculation of its harmonic spectrum, by frozen waves, found no imaginary mode at its own wavevectors."]}, "run_times": {"this_property": ["r²SCAN+rVV10 finite-difference Γ-point phonons with their ground state (5 atoms, 9×9×9 k-mesh): 60 s on 16 vCPUs (Intel Xeon)."]}}